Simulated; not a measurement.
{"formula": "LiAgPtCl6", "space_group": "P-31c", "property": "electric field gradients and quadrupole couplings", "method": {"name": "r²SCAN", "program": "dft", "known_error": "In our tests on 74 crystals, 83 quadrupole couplings of various elements lay typically 10% from the measured ones, and within 25% four times in five, though small ones can be far off."}, "notes": ["The gradients are for atoms at rest. Vzz is the tensor's principal value of largest size. A coupling is the size of eQVzz/h, for the isotope's tabulated quadrupole moment Q (Stone, IAEA, INDC(NDS)-0833, 2021).", "Spin–orbit coupling is left out, which can move the gradients at and beside Pt. In our tests it moved some heavy elements' by next to nothing, and Bi's in Bi₂Se₃ by over half.", "The remaining notes are on the crystal's structure and ground state.", "r²SCAN puts Cu's and Ag's filled d levels too high, so such a compound's gap is typically 1 to 2 eV too narrow, and can close."], "structure": {"cell": {"a": 6.262, "c": 11.66}, "sites": [["Li", "2c", "1/3", "2/3", 0.25], ["Ag", "2b", 0, 0, 0], ["Pt", "2d", "2/3", "1/3", 0.25], ["Cl", "12i", 0.0227, 0.3667, 0.6339]], "relaxed_in": "r²SCAN", "starting_structure": "a calculated one from the Alexandria database"}, "values": {"sites": {"Li": {"Vzz_1e21_V_per_m2": 0.017, "asymmetry": 0.0, "isotope": "7Li", "quadrupole_coupling_size_MHz": 0.017, "highest_NQR_line_MHz": 0.008}, "Ag": {"Vzz_1e21_V_per_m2": -2.23, "asymmetry": 0.0}, "Pt": {"Vzz_1e21_V_per_m2": null}, "Cl": {"Vzz_1e21_V_per_m2": 27.1, "asymmetry": 0.32, "Vzz_axis": "towards a neighbouring Pt", "isotope": "35Cl", "quadrupole_coupling_size_MHz": 53.6, "highest_NQR_line_MHz": 27.3}}}, "ground_state": {"method": "r²SCAN", "program": "dft", "energy_above_hull_meV_per_atom": 17, "magnetic_order": "none"}, "notes_on_the_results": {"notes": ["In 10²¹ V/m², Vzz comes out as −0.32 (asymmetry 0.00) at Pt. That isn't given as a value, since it's what is left of large parts that cancel, on which our codes have disagreed.", "By Löwdin's projections, Cl's p orbital along the axis of Vzz holds 1.52 electrons, and the two across it 1.95 each on average. These counts move charge from anions to cations, so they compare only between sites with like neighbours, and to about 0.03 electron. In our tests such counts followed large changes of a gradient, but not always those of about 10%."]}, "run_times": {"this_property": ["r²SCAN single point with electric field gradients (18 atoms, 144 k-points): 23 s on 4 vCPUs (Intel Xeon).", "r²SCAN single point (18 atoms, 144 k-points): 33 s on 4 vCPUs (Intel Xeon).", "Together these used 3.7 vCPU-minutes."]}}